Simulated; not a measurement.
{"formula": "C4H7N3O4S", "space_group": "P2_1/c", "property": "Bader charges", "method": {"name": "r²SCAN+rVV10, with Bader's analysis of the density", "program": "our DFT code", "known_error": "In our tests on over 100 crystals, our DFT code's and VASP's mean charges of an element differed by 0.01 e in the median, and by about 0.3 e at most, in perchlorates, where our DFT code's match a calculation with all the electrons."}, "notes": ["Sites are numbered by element in the order of the structure's list, and are given only where an element's atoms differ by 0.05 e or more.", "A Bader charge is not an oxidation state: in a salt it's usually smaller, and in an alloy it also counts how the atoms share the space.", "Our own script averages the atoms' charges, and gives any maximum of the density on a bond between two like atoms of a non-metal or metalloid to those atoms.", "The remaining notes are on the crystal's structure and ground state.", "In a crystal of molecules, the gap in r²SCAN+rVV10 was typically 35 to 45% narrower than by G₀W₀ in our tests."], "structure": {"cell": {"a": 7.963, "b": 5.025, "c": 18.677, "beta": 112.5}, "sites": [["C", "4e", 0.0409, 0.2124, 0.4226], ["C", "4e", 0.2013, 0.6648, 0.9081], ["C", "4e", 0.2749, 0.0474, 0.5286], ["C", "4e", 0.3084, 0.6579, 0.9854], ["H", "4e", 0.0073, 0.5085, 0.1809], ["H", "4e", 0.1168, 0.479, 0.5729], ["H", "4e", 0.1732, 0.6205, 0.6657], ["H", "4e", 0.212, 0.6898, 0.3674], ["H", "4e", 0.3557, 0.0668, 0.59], ["H", "4e", 0.4131, 0.8033, 0.0126], ["H", "4e", 0.4476, -0.0333, 0.2803], ["O", "4e", 0.1332, 0.104, 0.7731], ["O", "4e", 0.3218, 0.0205, 0.2767], ["O", "4e", 0.3508, 0.0681, 0.7124], ["O", "4e", 0.4575, 0.0829, 0.8536], ["N", "4e", 0.0711, 0.0198, 0.378], ["N", "4e", 0.0907, 0.6128, 0.6088], ["N", "4e", 0.1448, 0.2274, 0.4989], ["S", "4e", 0.3185, 0.1639, 0.7806]], "relaxed_in": "r²SCAN+rVV10", "starting_structure": "a measured one from the Crystallography Open Database"}, "values": {"mean_charges_e": {"C": 0.7, "H": 0.38, "O": -1.39, "N": -1.32, "S": 4.02}, "charges_of_unlike_sites_e": {"C1": 1.72, "C2": 0.47, "C3": 0.59, "C4": 0.04, "H1": 0.55, "H2": 0.52, "H3": 0.5, "H4": 0.19, "H5": 0.14, "H6": 0.12, "H7": 0.66, "O1": -1.41, "O2": -1.32, "O3": -1.41, "O4": -1.41, "N1": -1.36, "N2": -1.32, "N3": -1.28}, "mean_basin_volumes_Å3": {"C": 8.6, "H": 3.6, "O": 16.6, "N": 14.4, "S": 3.6}}, "ground_state": {"method": "r²SCAN+rVV10", "program": "our DFT code", "energy_above_hull_meV_per_atom": 146, "magnetic_order": "none"}, "notes_on_the_results": {"notes": ["The remaining notes are on the crystal's structure and ground state.", "Its volume ends 7% smaller than in the measured structure from which it began. The calculation leaves out thermal and zero-point expansion."]}, "run_times": {"this_property": ["Our DFT code, r²SCAN+rVV10 single point with Bader charges (76 atoms, 70 k-points): 74 s on 16 vCPUs (Intel Xeon)."]}}